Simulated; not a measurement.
{"formula": "Sr2AgSb2", "space_group": "C2/m", "property": "Bader charges", "method": {"name": "r²SCAN+rVV10, with Bader's analysis of the density", "program": "our DFT code", "known_error": "In our tests on over 100 crystals, our DFT code's and VASP's mean charges of an element differed by 0.01 e in the median, and by about 0.3 e at most, in perchlorates, where our DFT code's match a calculation with all the electrons."}, "notes": ["Sites are numbered by element in the order of the structure's list, and are given only where an element's atoms differ by 0.05 e or more.", "A Bader charge is not an oxidation state: in a salt it's usually smaller, and in an alloy it also counts how the atoms share the space.", "Our own script averages the atoms' charges, and gives any maximum of the density on a bond between two like atoms of a non-metal or metalloid to those atoms.", "Electrons between the atoms, as in an electride, count as an atom's unless the density has a maximum there.", "The values leave out spin–orbit coupling."], "caution": "The crystal's structure or ground state is in some doubt; see the notes after the results.", "values": {"mean_charges_e": {"Sr": 1.41, "Ag": -0.45, "Sb": -1.19}, "charges_of_unlike_sites_e": {"Sb1": -0.81, "Sb2": -1.57}, "mean_basin_volumes_Å3": {"Sr": 21.2, "Ag": 27.0, "Sb": 42.9}}, "structure": {"cell": {"a": 12.184, "b": 4.68, "c": 11.872, "beta": 113.36}, "sites": [["Sr", "4i", 0.0787, 0, 0.4024], ["Sr", "4i", 0.3112, 0, 0.8486], ["Ag", "4i", 0.414, 0, 0.182], ["Sb", "4i", 0.0604, 0, 0.9193], ["Sb", "4i", 0.3339, 0, 0.3655]], "relaxed_in": "r²SCAN+rVV10", "starting_structure": "a calculated one from the Alexandria database"}, "ground_state": {"method": "r²SCAN+rVV10", "program": "our DFT code", "energy_above_hull_meV_per_atom": 87, "magnetic_order": "none"}, "notes_on_the_results": {"notes": ["The remaining notes are on the crystal's structure and ground state.", "The ground state's bands, in r²SCAN+rVV10, touch or overlap only slightly, and that functional can close a real gap."]}, "run_times": {"this_property": ["Our DFT code, r²SCAN+rVV10 single point with Bader charges (10 atoms, 288 k-points): 18 s on 16 vCPUs (AMD EPYC)."]}}